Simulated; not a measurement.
{"formula": "Tl3ScF6", "space_group": "Fm-3m", "property": "surface energy and band edges", "of": {"face": "(1 1 1)", "termination": "half a plane of Tl, with Tl at 1.33 Å and 3 F at 1.50 Å beneath it as cut"}, "method": {"name": "r²SCAN on a slab", "program": "dft"}, "notes": ["The cut leaves half of one plane on each side, and a face that ends in a whole plane can have very different values.", "The cut breaks 24.5 Tl–F (2.60 to 3.27 Å) bonds per nm², for the two new faces together.", "The slab is bare and stoichiometric. A learned potential (PET-OMat) chose its cut and starting positions, from which r²SCAN relaxed it, with its middle held.", "The values leave out spin–orbit coupling.", "The remaining notes are on the crystal's structure and ground state.", "The gap of a halide in r²SCAN is typically 25 to 35% too narrow, by our tests.", "With spin–orbit coupling a gap in r²SCAN is usually too narrow, so it needn't be nearer the real one than the gap without."], "caution": "Some of these results are doubtful; see the notes after them.", "values": {"surface_energy_J_per_m2": null, "ionisation_energy_eV": null, "electron_affinity_eV": null}, "structure": {"cell": {"a": 9.208}, "sites": [["Tl", "4a", 0, 0, 0], ["Tl", "8c", 0.25, 0.25, 0.25], ["Sc", "4b", 0.5, 0.5, 0.5], ["F", "24e", 0.282, 0, 0]], "relaxed_in": "r²SCAN", "starting_structure": "a calculated one from the Materials Cloud three-dimensional crystals database, as copied in the data set Massive Atomic Diversity", "slab": {"atoms": 60, "thickness_A": 15.9, "surface_cell": {"a": 6.51, "b": 11.28, "gamma": 90.0}}}, "ground_state": {"method": "r²SCAN", "program": "dft", "energy_above_hull_meV_per_atom": 51, "magnetic_order": "none"}, "notes_on_the_results": {"notes": ["More than 3.5 Å below the face, neighbouring atoms move 1.3 Å against each other as the slab relaxes, so it may no longer be a piece of this crystal. The relaxed slab lies lower in energy than the crystal. So its figures are unreliable, and none is given as a value.", "The remaining notes are on the crystal's structure and ground state.", "The crystal lies 51 meV per atom above another structure of this formula, one from our own calculations in space group C2/c."], "on_the_method": {"known_error": "None applies, since it gives no value."}}, "run_times": {"this_property": ["The learned potential PET-OMat, first guess at the structure, which DFT may not use (10 atoms): 9 s on 4 vCPUs (AMD EPYC).", "The learned potential PET-OMat, screening and relaxations of candidate slabs, 3 runs (at most 128 atoms): from 1.8 min (1 face) to 7.1 min (7 faces) on 16 vCPUs (AMD EPYC), summing to 13 min.", "r²SCAN relaxation in a fixed cell, 5 runs (cell with vacuum): from 18 s (60 atoms, 4 k-points, 5 steps) to 79 s (100 atoms, 4 k-points, 12 steps) on 16 vCPUs (AMD EPYC), summing to 3.3 min.", "r²SCAN single point, 5 runs (cell with vacuum): from 19 s (40 atoms, 12 k-points) to 44 s (100 atoms, 9 k-points) on 16 vCPUs (AMD EPYC), summing to 2.3 min.", "r²SCAN single point, 3 runs: from 8 s (10 atoms, 96 k-points) to 13 s (20 atoms, 40 k-points) on 4 vCPUs (AMD EPYC), summing to 31 s.", "r²SCAN single point with band energies, 2 runs (cell with vacuum): 51 s (60 atoms, 12 k-points, bands at 14 k-points) and 79 s (100 atoms, 9 k-points, bands at 12 k-points) on 16 vCPUs (AMD EPYC).", "r²SCAN single point with band energies, 2 runs (10 atoms, bands at 1 k-point): 5 s (3×3×3 k-mesh) and 6 s (4×4×4 k-mesh) on 4 vCPUs (AMD EPYC).", "HSE06 single point with band energies (10 atoms, 3×3×3 k-mesh, bands at 2 k-points): 9 s on 16 vCPUs (AMD EPYC).", "Together these used 5.6 vCPU-hours.", "These runs were for 3 cuts of its faces together."]}}